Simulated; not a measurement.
{"formula": "Zr6FeCu", "space_group": "I4/mmm", "property": "orbital make-up of the electronic states", "method": {"name": "r²SCAN, with Löwdin's projections of the states", "program": "our DFT code", "known_error": "In our tests on 61 crystals, our DFT code and VASP agreed within 0.05 eV on a centre and 1 point on a share nine times in ten, but another choice of orbitals often changes a share by 10 to 60% of itself, and typically moves a centre by 0.1 eV, or by 0.3 for an early metal's d and 0.7 for a metal's p."}, "notes": ["Our DFT code projects the states on free atoms' orbitals, made orthogonal by Löwdin's method, and our own script averages over energy, so counts and shares are approximate.", "A shell's centre is the mean energy of the middle 80% of its filled states, over all its element's atoms, and its marks are the means around their 10% and 90% points. Its count includes its share of the bonds, so a formally empty shell has one too.", "Energies are from the Fermi level, and states are counted down to −12 eV, or −17 for Zr 4d. A shell may have gaps between its marks, so its centre is a mean and needn't be a level. Weight in a distant band can pull a mark far out, and the centre too.", "Densities of states are of both spins, and are converged to about 5%, except beside narrow peaks and in dips. Those at the Fermi level are averaged over about 0.1 eV, so beside a steep edge they take in its tail.", "The rest of the states lies in shells that aren't named, such as most elements' outer s, or in no orbital, as between the atoms. Most metals' empty p shells aren't projected on, so their neighbours' counts and shares take in part of that weight.", "The remaining notes are on the crystal's structure and ground state.", "r²SCAN puts the magnetic metals Cr, Fe and Co too low in energy beside many of their compounds, so one that has been made can seem unstable, most of all where that element is among its competing phases.", "r²SCAN can give a metal moments that are too large, or that the real one lacks, and can choose the wrong order."], "values": {"filled_shells": {"Zr 4d": {"electrons_per_atom": 3.2, "centre_eV": -1.53, "lower_mark_eV": -3.4, "upper_mark_eV": -0.4}, "Fe 3d": {"electrons_per_atom": 6.9, "centre_eV": -1.64, "lower_mark_eV": -2.9, "upper_mark_eV": -0.6}, "Cu 3d": {"electrons_per_atom": 9.6, "centre_eV": -3.53, "lower_mark_eV": -3.9, "upper_mark_eV": -2.4}}, "states_at_the_fermi_level_per_eV_per_atom": 0.7, "mean_states_per_eV_per_atom_in_ranges_from_the_fermi_level": {"−1.5 to 0 eV": 1.24, "−0.3 to 0 eV": 0.76, "0 to 0.3 eV": 0.76, "0 to 1.5 eV": 0.97}, "shares_at_the_fermi_level_percent": {"Zr 4d": 71, "Fe 3d": 9, "Cu 3d": 1, "the rest": 19}, "states_at_the_fermi_level_per_eV_per_atom_of_its_element": {"Zr 4d": 0.65, "Fe 3d": 0.5, "Cu 3d": 0.054}}, "structure": {"cell": {"a": 4.577, "c": 15.212}, "sites": [["Zr", "4e", 0, 0, 0.2483], ["Zr", "8g", 0, 0.5, 0.1069], ["Fe", "2a", 0, 0, 0], ["Cu", "2b", 0, 0, 0.5]], "relaxed_in": "r²SCAN", "starting_structure": "a calculated one from the Alexandria database"}, "ground_state": {"method": "r²SCAN", "program": "our DFT code", "energy_above_hull_meV_per_atom": 61, "magnetic_order": "antiferromagnetic"}, "notes_on_the_results": {"notes": ["Within 1.5 eV of the Fermi level the density of states, per eV and atom and averaged over about 0.1 eV, is highest (1.66) at −0.85 eV. It stays above half of that from −2.63 to −0.23 eV, which reaches beyond those 1.5 eV. Within 1.5 eV of the Fermi level it is lowest (0.69) at −0.05 eV."]}, "run_times": {"this_property": ["Our DFT code, r²SCAN single point with density of states (16 atoms, 6×6×6 k-mesh, 1,210-point k-mesh for the density of states, spin-polarised): 97 s on 16 vCPUs (AMD EPYC)."]}}